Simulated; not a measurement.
{"formula": "Au2O3", "space_group": "Fdd2", "property": "Raman spectrum", "method": {"name": "harmonic modes at Γ, from force constants, Born charges and Raman tensors by perturbation theory in r²SCAN, with Placzek's formula for a powder's areas at 532 nm and 300 K, off resonance", "program": "The DFT code, with our own scripts for the modes, their symmetries and their areas", "known_error": "In our tests on 40 insulators, half of 110 measured Raman lines were met within 1.4%, and nine in ten within 7%; the line of largest area was the one that is measured strongest in 8 of 10 crystals (whose spectra we took from memory), and no efficiency was set against a measured one."}, "notes": ["Strongest means of largest area. Widths aren't calculated, and a narrow line may stand taller.", "Only a few kinds of bond are examined in naming a mode's motion, so it may also stretch others.", "Stability away from Γ wasn't calculated.", "The values leave out spin–orbit coupling.", "The remaining notes are on the crystal's structure and ground state.", "In our tests on compounds of Rh, Ir, Pd, Pt or Au with oxygen or a halogen, the gap in r²SCAN was typically 30 to 50% narrower than HSE06's, which may itself be too wide."], "caution": "Some of these results are doubtful; see the notes after them.", "structure": {"cell": {"a": 10.539, "b": 12.871, "c": 3.907}, "sites": [["Au", "16b", 0.1168, 0.2045, 0], ["O", "8a", 0, 0, 0.0648], ["O", "16b", 0.0188, 0.3321, 0.1348]], "relaxed_in": "r²SCAN", "starting_structure": "a measured one from the Crystallography Open Database"}, "values": {"lines_allowed_by_symmetry": 27, "strongest_line_cm-1": 387, "strongest_line_percent_of_area": 33, "strongest_line_efficiency_1e-9_per_cm_per_sr": 2200, "total_efficiency_1e-9_per_cm_per_sr": 6700, "lines": [{"frequency_cm-1": 91, "symmetry": "A2", "area_percent_of_strongest": 2, "kinetic_energy_and_motion": "Au 95%"}, {"frequency_cm-1": 117, "symmetry": "B2", "area_percent_of_strongest": "<1", "kinetic_energy_and_motion": "Au 98%"}, {"frequency_cm-1": 120, "symmetry": "B1", "area_percent_of_strongest": "<1", "kinetic_energy_and_motion": "Au 95%"}, {"frequency_cm-1": 137, "symmetry": "B2", "area_percent_of_strongest": 1, "kinetic_energy_and_motion": "Au 93%"}, {"frequency_cm-1": 143, "symmetry": "A1", "area_percent_of_strongest": 1, "kinetic_energy_and_motion": "Au 97%"}, {"frequency_cm-1": 170, "symmetry": "A1", "area_percent_of_strongest": 4, "kinetic_energy_and_motion": "Au 95%"}, {"frequency_cm-1": 178, "symmetry": "B1", "area_percent_of_strongest": "<1", "kinetic_energy_and_motion": "Au 78%, O 22%"}, {"frequency_cm-1": 193, "symmetry": "A2", "area_percent_of_strongest": "<1", "kinetic_energy_and_motion": "Au 95%"}, {"frequency_cm-1": 206, "symmetry": "A2", "area_percent_of_strongest": "<1", "kinetic_energy_and_motion": "Au 90%"}, {"frequency_cm-1": 279, "symmetry": "B2", "area_percent_of_strongest": 4, "kinetic_energy_and_motion": "O 97%"}, {"frequency_cm-1": 297, "symmetry": "B1", "area_percent_of_strongest": 3, "kinetic_energy_and_motion": "O 88%"}, {"frequency_cm-1": 330, "symmetry": "A2", "area_percent_of_strongest": "<1", "kinetic_energy_and_motion": "O 92%"}, {"frequency_cm-1": 360, "symmetry": "B1", "area_percent_of_strongest": "<1", "kinetic_energy_and_motion": "O 89%"}, {"frequency_cm-1": 387, "symmetry": "A1", "area_percent_of_strongest": 100, "kinetic_energy_and_motion": "O 97%"}, {"frequency_cm-1": 404, "symmetry": "B2", "area_percent_of_strongest": 2, "kinetic_energy_and_motion": "O 100%"}, {"frequency_cm-1": 535, "symmetry": "B2", "area_percent_of_strongest": 8, "kinetic_energy_and_motion": "O 98%; stretches Au–O"}, {"frequency_cm-1": 536, "symmetry": "A1", "area_percent_of_strongest": 27, "kinetic_energy_and_motion": "O 98%; stretches Au–O"}, {"frequency_cm-1": 555, "symmetry": "A2", "area_percent_of_strongest": 3, "kinetic_energy_and_motion": "O 92%; stretches Au–O"}, {"frequency_cm-1": 560, "symmetry": "B1", "area_percent_of_strongest": 17, "kinetic_energy_and_motion": "O 97%; stretches Au–O"}, {"frequency_cm-1": 562, "symmetry": "A1", "area_percent_of_strongest": 66, "kinetic_energy_and_motion": "O 92%; stretches Au–O"}, {"frequency_cm-1": 587, "symmetry": "A2", "area_percent_of_strongest": 8, "kinetic_energy_and_motion": "O 96%; stretches Au–O"}, {"frequency_cm-1": 605, "symmetry": "B1", "area_percent_of_strongest": 2, "kinetic_energy_and_motion": "O 97%; stretches Au–O"}, {"frequency_cm-1": 606, "symmetry": "B2", "area_percent_of_strongest": 8, "kinetic_energy_and_motion": "O 94%; stretches Au–O"}, {"frequency_cm-1": 612, "symmetry": "A1", "area_percent_of_strongest": 19, "kinetic_energy_and_motion": "O 93%; stretches Au–O"}, {"frequency_cm-1": 614, "symmetry": "A2", "area_percent_of_strongest": 6, "kinetic_energy_and_motion": "O 99%; stretches Au–O"}, {"frequency_cm-1": 615, "symmetry": "B1", "area_percent_of_strongest": 15, "kinetic_energy_and_motion": "O 92%; stretches Au–O"}, {"frequency_cm-1": 618, "symmetry": "B2", "area_percent_of_strongest": 4, "kinetic_energy_and_motion": "O 91%; stretches Au–O"}], "optical_modes_by_where_symmetry_allows_them": {"Raman": "7A2", "Raman and infrared": "6A1 + 7B1 + 7B2"}, "mean_electronic_permittivity": 7.95}, "ground_state": {"method": "r²SCAN", "program": "dft", "energy_above_hull_meV_per_atom": 0, "magnetic_order": "none"}, "notes_on_the_results": {"notes": ["The line at 562 cm⁻¹ is 66% as strong as the strongest, so the calculation's error could make them change places.", "In the vibration at 387 cm⁻¹, with the largest move of an atom taken as 0.1 Å, the first-order changes of length include +0.02 to +0.04 Å for Au–O (1.96 to 2.07 Å long, and changing most at 2.03).", "With a least direct gap of only 1.58 eV in r²SCAN, the Raman strengths are rough, and in our test a gap of 1.2 eV gave ZnO the wrong strongest line. They grow fast as a gap narrows, so any error in the gap shows in them, and a laser of 2.33 eV that is near the real gap, or above it, gives other strengths, by resonance.", "Polar modes are given at their transverse frequencies, with only the Raman area that is scattered within about 15 cm⁻¹ of those. Their longitudinal and oblique waves scatter at other frequencies, up to 657 cm⁻¹, and are left out of the lines, the total and the shares."]}, "run_times": {"this_property": ["r²SCAN DFPT Γ-point phonons, permittivity and Born charges with their ground state (10 atoms, 160 k-points, further k-points of its own for the field's response): 37 s on 16 vCPUs (AMD EPYC).", "r²SCAN DFPT Raman tensors and χ⁽²⁾ with their ground state (10 atoms, 81 k-points, further k-points of its own for the field's response): 65 s on 16 vCPUs (AMD EPYC).", "Together these used 27 vCPU-minutes."]}}